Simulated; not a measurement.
{"formula": "Mg2FeO4", "space_group": "Cmmm", "property": "lattice thermal conductivity", "of": {"temperature_K": 300}, "method": {"name": "the phonons' Boltzmann equation with three-phonon, four-phonon and isotope scattering but none by spins, and wave-like tunnelling between branches, on forces from r²SCAN+U", "program": "The DFT code, phono3py 4.13 and FourPhonon 1.3, with our own scripts for the force constants", "known_error": "In our test of r²SCAN near 300 K on 44 crystals that are bonded in three dimensions, it lay typically 13% above single crystals' measured values and 50% above polycrystals', and one in ten was off by a factor of 2. None of those was a metal or a magnet, or held hydrogen."}, "notes": ["The conductivity is a mean over directions, for the perfect lattice as it is at 0 K, whether or not that survives to this temperature.", "The force constants were fitted to the forces in 72 randomly displaced supercells, with Born charges found by perturbation theory with PBEsol+U, on the crystal as relaxed in that, with a U of 3.5 eV on Fe.", "The forces are those of the antiferromagnetic state that was calculated, at 0 K. Heat that the spins carry is left out, and so is their scattering of phonons. That scattering would lower the lattice's part, above all where the spins are disordered. In our test at 300 K, MnF₂, MnO and MnTe, and NiO and Fe₂O₃ with a U, came out at 0.7 to 1.4 times their measured conductivities, but Cr₂O₃ at 3.4 times.", "The strongest bonds set the cubic forces' share, which says little of a loosely held atom.", "The carriers' medians are weighted by the heat that each mode carries, and that of the free path needn't be the product of the other two. These medians follow whichever modes still carry the heat, so more scattering can raise them.", "The carriers' speed along a direction is only its part that way, and the figures that name no direction are of the mean.", "Branches are counted from the lowest at each wavevector.", "The phonons' mesh has 1,530 wavevectors, and a listed mode's share of the heat is that of all its equivalent wavevectors together. The modes nearest Γ also stand for the longer waves that the mesh misses, so their shares, and those of the lowest frequencies, depend on the mesh.", "Tunnelling between branches is in the conductivity, and is left out of the shares of the heat and of the medians.", "The grains' walls are taken to scatter every phonon. The values by axis within one grain include tunnelling.", "The crystal is taken as perfectly ordered, and any mixing of its elements on one kind of site, as in a solid solution, would usually lower the conductivity, and greatly if their masses differ widely.", "An element's sites are numbered in the order in which the structure lists them.", "The heat capacity and the diffusivity too are the vibrations' alone.", "Wavevectors q are in the reciprocal axes of the conventional cell. After ≡ comes the shortest equivalent one.", "The remaining notes are on the crystal's structure and ground state.", "In our tests on oxides, the gap in r²SCAN with a U missed measured ones by 0.5 eV on average, and was about as often too wide as too narrow.", "r²SCAN+U can choose the wrong magnetic order, or give one to a crystal that really has none."], "structure": {"cell": {"a": 5.966, "b": 8.188, "c": 2.919}, "sites": [["Mg", "4e", 0.25, 0.25, 0], ["Fe", "2c", 0.5, 0, 0.5], ["O", "4g", 0.2914, 0, 0], ["O", "4j", 0, 0.2725, 0.5]], "relaxed_in": "r²SCAN+U (U = 2.5 eV on Fe)", "starting_structure": "a calculated one from the Alexandria database"}, "values": {"conductivity_W_per_m_K": 24, "conductivity_by_axis_W_per_m_K": {"a": 16, "b": 15, "c": 40}, "isotopically_pure_conductivity_W_per_m_K": 25, "conductivity_in_100_nm_grains_W_per_m_K": 16, "conductivity_by_axis_within_one_100_nm_grain_W_per_m_K": {"a": 9.7, "b": 9.1, "c": 29}, "frequency_below_which_heat_is_carried_in_100_nm_grains_cm-1": {"50%": 195, "90%": 409}, "percent_of_heat_by_the_lowest_three_branches_in_100_nm_grains": 63, "lattice_thermal_diffusivity_mm2_per_s": 8.2, "isochoric_heat_capacity_MJ_per_m3_K": 2.89, "heat_carriers": {"median_free_path_nm": 28, "median_speed_km_per_s": 4.6, "median_lifetime_ps": 5.8, "percent_of_heat_capacity_that_carries_half_the_heat": 3.0}, "heat_carriers_along_the_best_direction": {"median_speed_km_per_s": 3.9, "median_lifetime_ps": 4.6, "percent_of_heat_capacity_that_carries_half_the_heat": 3.0}, "heat_carriers_along_the_worst_direction": {"median_speed_km_per_s": 3.5, "median_lifetime_ps": 8.5, "percent_of_heat_capacity_that_carries_half_the_heat": 0.54}, "frequency_below_which_heat_is_carried_cm-1": {"50%": 145, "90%": 349}, "percent_of_heat_by_frequency_cm-1": {"0 to 50": 13, "50 to 100": 21, "100 to 150": 18, "150 to 200": 13, "200 to 250": 12, "250 to 300": 9, "300 to 350": 5, "350 to 400": 3, "400 to 450": 1, "450 to 500": 2, "over 500": 4}, "percent_of_heat_by_branch": {"1": 18, "2": 30, "3": 24, "4": 8, "5": 5, "6": 3, "7 to 21": 12}, "modes_that_carry_the_most_heat": [{"branch": 3, "at": "q = (0, 0, 1/17)", "equivalent_wavevectors": 2, "frequency_cm-1": 64, "speed_km_per_s": 9.4, "lifetime_ps": 50, "percent_of_heat": 2.5}, {"branch": 2, "at": "q = (1/9, 0, 0)", "equivalent_wavevectors": 2, "frequency_cm-1": 31, "speed_km_per_s": 4.9, "lifetime_ps": 190, "percent_of_heat": 2.3}, {"branch": 3, "at": "q = (1/9, 0, 0)", "equivalent_wavevectors": 2, "frequency_cm-1": 46, "speed_km_per_s": 7.2, "lifetime_ps": 74, "percent_of_heat": 1.9}, {"branch": 2, "at": "q = (0, 0, 1/17)", "equivalent_wavevectors": 2, "frequency_cm-1": 34, "speed_km_per_s": 5.0, "lifetime_ps": 120, "percent_of_heat": 1.7}, {"branch": 3, "at": "q = (0, 1/5, 1/17)", "equivalent_wavevectors": 4, "frequency_cm-1": 88, "speed_km_per_s": 8.3, "lifetime_ps": 21, "percent_of_heat": 1.6}, {"branch": 2, "at": "q = (1/9, 1/5, 1/17)", "equivalent_wavevectors": 8, "frequency_cm-1": 67, "speed_km_per_s": 5.4, "lifetime_ps": 28, "percent_of_heat": 1.6}, {"branch": 1, "at": "q = (1/9, 0, 1/17)", "equivalent_wavevectors": 4, "frequency_cm-1": 45, "speed_km_per_s": 4.9, "lifetime_ps": 63, "percent_of_heat": 1.4}, {"branch": 3, "at": "q = (1/9, 1/5, 0)", "equivalent_wavevectors": 4, "frequency_cm-1": 82, "speed_km_per_s": 7.7, "lifetime_ps": 21, "percent_of_heat": 1.3}], "heat_capacity_weighted_anharmonic_linewidth_percent_of_frequency": 0.9, "cubic_forces_at_classical_thermal_displacements_percent_of_harmonic": 14, "four_phonon_percent_of_heat_carrying_phonons_scattering": 4, "tunnelling_percent_of_conductivity": 1}, "ground_state": {"method": "r²SCAN+U", "program": "dft", "energy_above_hull_meV_per_atom": 65, "magnetic_order": "antiferromagnetic"}, "notes_on_the_results": {"notes": ["The conductivity would be 5% higher without four-phonon scattering, and 1% lower in the relaxation-time approximation.", "Our own correction for the longest sound waves, which phono3py's mesh samples poorly, gives 9% of the conductivity.", "By the fitted force constants, the lowest optical mode at Γ is 195 cm⁻¹, with 68% of its kinetic energy on Mg and 23% on Fe; and the lowest mode of the waves that double the cell, at the zone-boundary point q = (1, 0, 0) ≡ (0, 1, 0), is 84 cm⁻¹, with 71% of its kinetic energy on Mg and 29% on O (22% on O2). A mode can be low because its atoms are heavy, so these shares needn't show which atom is held most loosely.", "A separate calculation of its harmonic spectrum, by frozen waves, found no imaginary mode at its own wavevectors."]}, "run_times": {"this_property": ["Drawing of randomly displaced supercells: 2 s on 4 vCPUs (Intel Xeon).", "r²SCAN+U single point, 76 runs (spin-polarised): from 63 s (42 atoms, 12 k-points) to 9.5 min (56 atoms, 18 k-points) on 4 vCPUs, summing to 4.4 h.", "PBEsol+U single point, 5 runs (14 atoms, spin-polarised): from 4 s (60 k-points) to 13 s (300 k-points) on 4 vCPUs, summing to 33 s.", "PBEsol+U search for the lowest filling of the orbitals, 2 runs (14 atoms, 3×3×3 k-mesh, spin-polarised, light settings): 4 to 11 s each on 4 vCPUs (Intel Xeon).", "PBEsol+U relaxation (14 atoms, 60 k-points, spin-polarised, 5 steps): 10 s on 4 vCPUs (AMD EPYC 9R45).", "PBEsol+U single point with band energies, 3 runs (14 atoms, 300 k-points, spin-polarised): from 17 s (bands at 6 k-points) to 29 s (bands at 77 k-points) on 4 vCPUs (Intel Xeon), summing to 68 s.", "PBEsol+U DFPT permittivity and Born charges with their ground state (14 atoms, 128 k-points, further k-points of its own for the field's response, spin-polarised): 2.1 min on 4 vCPUs (Intel Xeon 6975P-C).", "phono3py and FourPhonon, phonon Boltzmann transport with three-phonon scattering and randomly sampled four-phonon processes, after a fit of force constants to given forces (7 atoms, 1,530 three-phonon q-points): 6.0 min on 16 vCPUs (AMD EPYC).", "Together these used 20 vCPU-hours."]}}